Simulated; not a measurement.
{"formula": "VRhIr4", "space_group": "Cmmm", "property": "Mössbauer parameters", "of": {"nucleus": "193Ir"}, "method": {"name": "r²SCAN", "program": "dft", "known_error": "These runs use's own PAW data, which differ from the ground state's."}, "notes": ["Spin–orbit coupling is left out, which can move the gradients at and beside Ir. In our tests it moved some heavy elements' by next to nothing, and Bi's in Bi₂Se₃ by over half."], "structure": {"cell": {"a": 3.811, "b": 11.393, "c": 3.834}, "sites": [["V", "2a", 0, 0, 0], ["Rh", "2c", 0.5, 0, 0.5], ["Ir", "4i", 0, 0.3396, 0], ["Ir", "4j", 0, 0.1662, 0.5]], "relaxed_in": "r²SCAN", "starting_structure": "a calculated one from the Alexandria database"}, "values": {"sites": {"Ir1": {"isomer_shift_mm_per_s": 0.57, "quadrupole_splitting_mm_per_s": 0.75, "Vzz_1e21_V_per_m2": 4.53, "asymmetry": 0.67, "Vzz_axis": "along b"}, "Ir2": {"isomer_shift_mm_per_s": 0.49, "quadrupole_splitting_mm_per_s": 0.64, "Vzz_1e21_V_per_m2": 3.81, "asymmetry": 0.78, "Vzz_axis": "along b"}}, "mean_isomer_shift_mm_per_s": 0.53}, "ground_state": {"method": "r²SCAN", "program": "dft", "energy_above_hull_meV_per_atom": 48, "magnetic_order": "none"}, "notes_on_the_results": {"notes": ["The parameters are for atoms at rest. Velocities are for the γ ray of 73 keV. The splitting has the sign of eQVzz, for the ground level's tabulated quadrupole moment Q of +751 mb (Stone, IAEA, INDC(NDS)-0833, 2021). A site's number counts its element's sites in the structure's order.", "By Löwdin's projections in the DFT code, Ir1's d orbitals hold 7.89 electrons, and dxy + dx²−y² − (dxz + dyz)/2 − dz² is −0.03, with z along the axis of Vzz; Ir2's d orbitals hold 7.89 electrons, and dxy + dx²−y² − (dxz + dyz)/2 − dz² is −0.02, with z along the axis of Vzz. These counts move charge from anions to cations, so they compare only between sites with like neighbours, and to about 0.03 electron. A positive imbalance makes Vzz more positive, but uneven p orbitals, which aren't counted, often outweigh it.", "The isomer shift is against Ir metal, from the density at the nucleus by a straight line that is fitted to the measured shifts of 7 sites. So few sites make the known error itself unsure, and five of them are complex ions, which we calculated in salts of our own choice."]}, "run_times": {"this_property": ["r²SCAN single point with electric field gradients (6 atoms, 4,500 k-points): 84 s on 4 vCPUs (Intel Xeon).", "r²SCAN single point with electric field gradients on a coarser k-mesh as a check (6 atoms, 2,112 k-points): 82 s on 4 vCPUs (Intel Xeon).", "r²SCAN single point (6 atoms, 972 k-points): 25 s on 4 vCPUs (AMD EPYC).", "Together these used 13 vCPU-minutes."]}}